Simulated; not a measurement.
{"formula": "C9H16N3O2P", "space_group": "P2_1", "property": "spin–orbit splittings at the band edges", "method": {"name": "r²SCAN with spin–orbit coupling", "program": "dft", "known_error": "In our tests on 11 semiconductors with no atom heavier than tellurium, r²SCAN's split-off energies were typically 5% under the measured ones (in Carrier and Wei, arXiv:cond-mat/0403409), while its gaps are usually too narrow, and its spin splittings have had only one test against measurement (Sakano et al., arXiv:1205.3005)."}, "notes": ["The bands, and so the gap, were made self-consistent with spin–orbit coupling, with no atom moved.", "Coordinates of k are in the reciprocal axes of the conventional cell.", "The remaining notes are on the crystal's structure and ground state.", "In a crystal of molecules, the gap in r²SCAN+rVV10 was typically 35 to 45% narrower than by G₀W₀ in our tests."], "values": {"r²SCAN_gap_without_the_coupling_eV": 4.18, "r²SCAN_gap_with_the_coupling_eV": 4.18, "valence_top_at": "Γ", "conduction_bottom_at": "zone-boundary point k = (0.5, 0, 0)", "valence_spin_splitting_meV": 0, "valence_spin_splitting_coefficient_α_eV_Å": "under 0.05", "conduction_spin_splitting_meV": 0, "conduction_spin_splitting_coefficient_α_eV_Å": "under 0.05"}, "structure": {"cell": {"a": 6.036, "b": 10.377, "c": 8.268, "beta": 99.9}, "sites": [["C", "2a", -0.0076, 0, 0.0954], ["C", "2a", 0.1368, 0.2013, 0.2213], ["C", "2a", 0.1363, 0.0338, 0.6275], ["C", "2a", 0.1581, 0.8411, 0.3809], ["C", "2a", 0.3256, 0.298, 0.2548], ["C", "2a", 0.3308, 0.8223, 0.0956], ["C", "2a", 0.3393, 0.0253, 0.5447], ["C", "2a", 0.3924, 0.0534, 0.1014], ["C", "2a", 0.468, 0.4219, 0.6583], ["H", "2a", -0.0153, 0.0564, 0.5393], ["H", "2a", 0.0203, 0.8608, 0.4461], ["H", "2a", 0.0538, 0.5002, 0.0392], ["H", "2a", 0.1528, 0.5334, 0.8551], ["H", "2a", 0.1078, 0.9426, 0.6872], ["H", "2a", 0.1644, 0.111, 0.7177], ["H", "2a", 0.22, 0.7443, 0.4171], ["H", "2a", 0.2674, 0.3806, 0.3168], ["H", "2a", 0.3083, 0.8243, 0.9617], ["H", "2a", 0.3725, 0.3307, 0.1395], ["H", "2a", 0.3523, 0.4995, 0.6132], ["H", "2a", 0.3744, 0.0491, 0.9672], ["H", "2a", 0.4118, 0.7315, 0.1393], ["H", "2a", 0.3896, 0.3278, 0.6279], ["H", "2a", 0.475, 0.2582, 0.3318], ["H", "2a", 0.483, 0.6264, 0.8531], ["P", "2a", 0.0488, 0.8291, 0.1566], ["O", "2a", 0.0482, 0.7241, 0.7394], ["O", "2a", 0.4997, 0.5996, 0.4168], ["N", "2a", 0.1759, 0.0901, 0.1445], ["N", "2a", 0.3395, 0.9335, 0.4282], ["N", "2a", 0.4746, 0.9291, 0.1647]], "relaxed_in": "r²SCAN+rVV10", "starting_structure": "a measured one from the Crystallography Open Database"}, "ground_state": {"method": "r²SCAN+rVV10", "program": "dft", "energy_above_hull_meV_per_atom": 236, "magnetic_order": "none"}, "notes_on_the_results": {"notes": ["Without the coupling, neither edge is a threefold level that lies clear of the other bands, so no split-off energy is given.", "Spins at the valence edge: the band's two branches lie within 1 meV of each other. Near Γ they have no splitting that is linear in k, or one with a coefficient under 0.05 eV Å. The fit gives about 0.006, which is too small to be resolved here.", "Spins at the conduction edge: the band's two branches lie within 1 meV of each other. Near the zone-boundary point k = (0.5, 0, 0) they have no splitting that is linear in k, or one with a coefficient under 0.05 eV Å."]}, "run_times": {"this_property": ["r²SCAN single point, 2 runs (62 atoms): 8 s (20 k-points) and 17 s (72 k-points) on 16 vCPUs (AMD EPYC).", "r²SCAN single point with band energies, 3 runs (62 atoms, 20 k-points): from 14 s (bands at 10 k-points) to 41 s (bands at 76 k-points) on 16 vCPUs, summing to 75 s.", "r²SCAN+SOC single point with band energies (62 atoms, 20 k-points, with a search for the band edges over many further k-points): 2.1 min on 16 vCPUs (AMD EPYC).", "Together these used 60 vCPU-minutes."]}}